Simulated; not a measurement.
{"formula": "Mg2Zr3TiC2", "space_group": "P3m1", "property": "magnetic ground state among collinear orders", "method": {"name": "r²SCAN", "program": "dft", "known_error": "On metals with no moment on V to Ni or in an f shell in our tests, it told rightly whether a magnet has a net moment or is an antiferromagnet in 4 of 7, gave moments to 7 of 18 that have no magnetic order, and made weak magnets' moments several times too large. Its competing phases and elements may have used any of our builds. Put on one zero, their energies agreed within 0.13 meV per atom in nine of ten, but about one magnetic run in fifty ended in another state."}, "notes": ["The moments are spins alone, and a site's is that within a sphere whose radius is about 0.4 of its atom's shortest bond.", "A label such as Zr3 counts that element's sites, in the structure's order."], "caution": "Some of these results are doubtful; see the notes after them.", "values": {"magnetic_order": "ferromagnetic", "kind_of_order_is_decided_in_this_method": false, "net_moment_μB_per_formula_unit": 0.39, "magnetisation_T": 0.031, "site_moments_μB": {"Zr3": 0.04}, "spin_polarisation_at_fermi_level_percent": -18, "list_of_orders": [{"order": "parallel spins", "energy_meV_per_magnetic_atom": 0}, {"order": "no moments", "energy_meV_per_magnetic_atom": 4.0}]}, "structure": {"cell": {"a": 3.276, "c": 15.693}, "sites": [["Mg", "1a", 0, 0, 0], ["Mg", "1b", "1/3", "2/3", 0.4877], ["Zr", "1a", 0, 0, 0.313], ["Zr", "1a", 0, 0, 0.6632], ["Zr", "1b", "1/3", "2/3", 0.824], ["Ti", "1b", "1/3", "2/3", 0.1646], ["C", "1c", "2/3", "1/3", 0.2301], ["C", "1c", "2/3", "1/3", 0.7435]], "relaxed_in": "r²SCAN", "starting_structure": "a calculated one, made by putting other elements into a structure from the Materials Project or the Crystallography Open Database and relaxing it with the learned potential PET-OMat"}, "ground_state": {"method": "r²SCAN", "program": "dft", "energy_above_hull_meV_per_atom": 59}, "notes_on_the_results": {"notes": ["By their coarse meshes of k-points, the list's energies can be several meV off.", "The polarisation is averaged over about 0.1 eV, and is negative since it favours the minority spin.", "The magnetic order is undecided, since the lowest states are too close to rank with confidence. One of them has no moments, and the values are for another. DFT often gives a metal weak moments that the real one lacks, so this one's may not be real.", "No state is clearly lower than this one, of those found from seven collinear starts. The list's distances and energies, per magnetic atom, are from rougher runs with fewer k-points, on the structure relaxed from parallel spins. With the full k-points, and relaxed only where that promised a gain, the best other state lies 1.6 meV per magnetic atom higher. Most of the moment lies outside the spheres of the atoms that count as magnetic, so these energies aren't couplings between those atoms' spins. One rougher run, whose opposed spins are slight within the atomic spheres, ended 1.5 meV per magnetic atom below parallel spins, and isn't counted among the other states. The atoms that count as magnetic here are 2/3 of the Zr."]}}